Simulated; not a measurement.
{"reaction": "InEt2(hmds) → InEt2 + hmds", "what": "Loss of hmds from (bis(trimethylsilyl)amido)diethylindium (INCA-1) as a radical, in the gas", "ligands": {"Et": "ethyl", "hmds": "bis(trimethylsilyl)amido"}, "about": "Each species is calculated as one uncharged molecule in vacuum, in its lowest form found, whatever its form in a real solid, liquid or vapour. Molecules are chosen to fill series, and some have never been made.", "series": ["Loss of X from InEt2X as a radical, in the gas", "Loss of hmds from In(hmds)Z2 as a radical, in the gas"], "method": {"program": "The DFT code, in Gaussian basis sets, with all electrons and scalar relativity (X2C).", "structures": "Shapes, conformers and spins were searched with the learned potential OrbMol-v2. The lowest few of each spin were then relaxed in PBE0-D3(BJ), which also gave the harmonic vibrations. That used x2c-TZVPPall on C and H, and the energies' basis on other atoms.", "energies": "Single points on those structures, each with a search for lower electronic states, in x2c-TZVPPall (quadruple zeta from K on) with added diffuse functions, and with no counterpoise correction. Open shells are unrestricted, and so is a singlet where that lowers it. Each species has the spin that is lowest in ωB97M-V, which is the main method. ωB97M(2) is a double hybrid.", "CCSD(T)": "On restricted Hartree–Fock orbitals, in x2c-TZVPPall, plus MP2's change on going to x2c-QZVPPall with added diffuse functions. Hf to Hg instead have cc-pwCVTZ-PP and cc-pwCVQZ-PP, with core potentials. The valence is correlated, with any shells just under it, and the rest is frozen. It isn't extrapolated to a complete basis.", "thermal_terms": "An ideal gas at 1 bar, of rigid rotors with PBE0-D3(BJ)'s unscaled harmonic vibrations. The entropy of modes under about 100 cm⁻¹ is damped by Grimme's formula. Only one conformer counts, so entropies and free energies of floppy molecules are rough. All the methods share these terms, and the spin–orbit shift.", "charges_and_bond_orders": "Intrinsic charges and spin populations come from the DFT code's own form of intrinsic atomic orbitals, and bond orders are Wiberg–Mayer indices in similar orbitals.", "spin_orbit_coupling": "Its shift is that of self-consistent two-component PBE0, in a triple-zeta basis with spin–orbit core potentials on heavy atoms. A light degenerate radical has its first-order lowering instead, and a free F, Cl or Br atom has its hydride's shift plus that lowering (an atom's from the DFT code's built-in PBE atom)."}, "check_against_measurements": "This reaction counts as unchecked, as the check had too few cases like it. On 36 measured main-group bond enthalpies (nearly all to H, halogens or alkyls, and none of them to Ga or In), ωB97M-V is off by a mean of 10 kJ/mol (3.1%), and passes the marks that were set beforehand.", "check_of_the_search": "Of 139 random reactions that were searched again, with 2.5 times the effort and other random starts, 0 of 263 species and 2 of 32 saddles came out over 4 kJ/mol lower. The largest fall in a barrier was 41 kJ/mol (13%). The reaction enthalpies moved by a mean of 0.1 kJ/mol (0.04%). That leaves out 1 whose repeat hadn't ended.", "products_less_reactants": {"enthalpy_at_298_K_kJ_per_mol": {"ωB97M-V": 359.7, "PBE0-D3(BJ)": 340.4, "r²SCAN-D4": 326.6, "ωB97M(2)": 364.0, "CCSD(T)": 364.6}, "agreement": "The 5 values agree on its sign. They span 38 kJ/mol, or 11% of ωB97M-V's.", "its_parts_kJ_per_mol": {"ωB97M-V electronic energy": 369.0, "spin–orbit shift": -0.3, "PBE0-D3(BJ) zero-point energy": -10.2, "heating to 298 K": 1.2}, "PBE0-D3(BJ)_entropy_at_298_K_J_per_mol_K": 221, "ωB97M-V_Gibbs_energy_at_1_bar_kJ_per_mol": {"298 K": 294, "500 K": 247, "700 K": 200}, "D3(BJ)_dispersion's_part_of_PBE0's_value_kJ_per_mol": 35.6}, "the_broken_bond_in_PBE0-D3(BJ)": {"ligand": "hmds", "distances_Å": {"In–N": 2.107}, "bond_order": 0.67, "relaxed_force_constant_N_per_m": 196, "ligand's_intrinsic_charge_e": -0.46, "ligand's_Bader_charge_e": -0.63, "electronic_energy_to_part_the_unrelaxed_fragments_kJ_per_mol": 373, "their_relaxation_afterwards_kJ_per_mol": {"the rest": -11, "the ligand": -13}}, "ceilings_on_the_rate": {"method": "A rough ceiling, as no path was searched: the equilibrium constant, times the rate at which the two products would rejoin if every collision of hard spheres 5 Å across did so, and at most kT/h. A barrier to rejoining, a change of spin or the need to line up makes the real rate lower, perhaps by powers of ten. It's the forward rate alone, in the high-pressure limit, so a small molecule at a reactor's pressure can be far slower, and a surface far faster. The rates aren't checked against measurements, and an error of 10 kJ/mol changes one 8-fold at 300 °C. The methods share their entropies, whose error can be tenfold too, and isn't in the spread.", "200 °C": {"log10_of_the_rate_per_s": {"ωB97M-V": -18.3, "PBE0-D3(BJ)": -16.2, "r²SCAN-D4": -14.7, "ωB97M(2)": -18.8, "CCSD(T)": -18.9}, "spread_across_methods_in_powers_of_ten": 4.2, "in_ωB97M-V": {"set_by": "the products' parting", "ΔH_kJ_per_mol": 358, "log10_of_the_prefactor_of_exp(−ΔH/RT)_per_s": 21.2}}, "300 °C": {"log10_of_the_rate_per_s": {"ωB97M-V": -11.4, "PBE0-D3(BJ)": -9.6, "r²SCAN-D4": -8.4, "ωB97M(2)": -11.8, "CCSD(T)": -11.8}, "spread_across_methods_in_powers_of_ten": 3.5, "in_ωB97M-V": {"set_by": "the products' parting", "ΔH_kJ_per_mol": 357, "log10_of_the_prefactor_of_exp(−ΔH/RT)_per_s": 21.1}}, "400 °C": {"log10_of_the_rate_per_s": {"ωB97M-V": -6.5, "PBE0-D3(BJ)": -5.0, "r²SCAN-D4": -3.9, "ωB97M(2)": -6.8, "CCSD(T)": -6.9}, "spread_across_methods_in_powers_of_ten": 2.9, "in_ωB97M-V": {"set_by": "the products' parting", "ΔH_kJ_per_mol": 356, "log10_of_the_prefactor_of_exp(−ΔH/RT)_per_s": 21.1}}}, "species": [{"species": "InEt2(hmds)", "name": "(bis(trimethylsilyl)amido)diethylindium (INCA-1)", "formula": "C10H28InNSi2", "spin": "singlet", "starts_relaxed": {"by the learned potential": 40, "by DFT, until clearly higher": 2}, "in_PBE0-D3(BJ)": {"bonds_to_the_centre": [{"ligand": "Et", "count": 2, "distances_Å": {"In–C": 2.16}, "bond_order": 0.83, "relaxed_force_constant_N_per_m": 184, "ligand's_intrinsic_charge_e": -0.27}, {"ligand": "hmds", "count": 1, "distances_Å": {"In–N": 2.107}, "bond_order": 0.67, "relaxed_force_constant_N_per_m": 196, "ligand's_intrinsic_charge_e": -0.46}], "angles_degrees": {"C–In–C": [137], "C–In–N": [110, 112]}, "centre's_charge_e": {"intrinsic": 1.0, "Bader": 1.34}, "dipole_moment_D": 1.67, "highest_filled_level_eV": -6.2, "orbital_gap_eV": 5.56, "zero_point_energy_kJ_per_mol": 936.5, "entropy_at_298_K_J_per_mol_K": 705, "strongest_harmonic_infrared_bands_[cm⁻¹,km/mol]": [[832, 152], [847, 162], [894, 274], [1048, 512], [1269, 203]], "atoms_Å": "In 0.000 0.000 0.000; C 1.339 0.198 -2.787; C 0.634 1.075 -1.763; H 1.586 0.755 -3.695; H 2.272 -0.210 -2.394; H 0.726 -0.656 -3.080; H 1.269 1.906 -1.446; H -0.266 1.529 -2.188; C -0.403 -0.368 3.040; C -0.953 0.461 1.887; H -0.981 -0.221 3.957; H 0.632 -0.105 3.271; H -0.416 -1.436 2.811; H -0.877 1.530 2.091; H -2.016 0.248 1.736; C 2.798 -3.337 -1.270; Si 1.898 -2.606 0.205; C 2.870 -1.094 0.784; C 1.921 -3.879 1.584; N 0.316 -2.076 -0.167; Si -1.083 -2.994 -0.516; C -0.731 -4.420 -1.681; C -1.903 -3.687 1.025; C -2.326 -1.836 -1.341; H 3.827 -3.601 -1.014; H 2.825 -2.630 -2.103; H 2.299 -4.242 -1.623; H 3.899 -1.363 1.037; H 2.935 -0.322 0.009; H 2.434 -0.650 1.685; H 1.385 -4.785 1.288; H 2.943 -4.171 1.840; H 1.443 -3.490 2.486; H -0.053 -5.145 -1.223; H -1.651 -4.950 -1.940; H -0.268 -4.069 -2.606; H -2.189 -2.884 1.709; H -2.804 -4.255 0.780; H -1.224 -4.351 1.563; H -1.921 -1.400 -2.258; H -3.242 -2.369 -1.608; H -2.635 -1.020 -0.677"}}, {"species": "InEt2", "name": "diethylindium", "formula": "C4H10In", "spin": "doublet", "⟨S²⟩_in_ωB97M-V": 0.755, "starts_relaxed": {"by the learned potential": 32, "by DFT, until clearly higher": 3}, "in_PBE0-D3(BJ)": {"bonds_to_the_centre": [{"ligand": "Et", "count": 2, "distances_Å": {"In–C": 2.22}, "bond_order": 0.84, "relaxed_force_constant_N_per_m": 139, "ligand's_intrinsic_charge_e": -0.28}], "angles_degrees": {"C–In–C": [116]}, "centre's_charge_e": {"intrinsic": 0.57, "Bader": 0.73}, "centre's_intrinsic_spin_population": 0.69, "dipole_moment_D": 0.46, "highest_filled_level_eV": -4.77, "orbital_gap_eV": 2.58, "zero_point_energy_kJ_per_mol": 333.9, "entropy_at_298_K_J_per_mol_K": 397, "strongest_harmonic_infrared_bands_[cm⁻¹,km/mol]": [[446, 33], [1142, 68], [3020, 120], [3077, 38], [3112, 76]], "atoms_Å": "In 0.000 0.000 0.000; C 3.115 -0.315 -0.135; C 2.018 -0.167 0.909; H 4.109 -0.371 0.322; H 2.990 -1.222 -0.733; H 3.131 0.525 -0.833; H 2.156 0.733 1.514; H 2.000 -1.010 1.603; C -1.448 0.367 -2.835; C -0.073 0.324 -2.194; H -2.064 1.166 -2.418; H -1.994 -0.566 -2.683; H -1.390 0.534 -3.916; H 0.545 -0.474 -2.616; H 0.475 1.259 -2.354"}}, {"species": "hmds", "name": "bis(trimethylsilyl)aminyl radical", "formula": "C6H18NSi2", "smiles": "C[Si](C)(C)[N][Si](C)(C)C", "spin": "doublet", "⟨S²⟩_in_ωB97M-V": 0.754}], "run_times": ["search over shapes, conformers and spins, with the learned potential OrbMol-v2, 3 runs (15 to 42 atoms): 36 to 532 s each on 4 vCPUs (AMD EPYC, Intel Xeon).", "PBE0-D3(BJ) relaxations and vibrations, in the DFT code (42 atoms): 519 s on 16 vCPUs (AMD EPYC).", "single points in four functionals, with PBE0's charges and bond orders, in the DFT code (42 atoms): 365 s on 16 vCPUs (AMD EPYC).", "PBE0-D3(BJ) relaxations and vibrations, in the DFT code, 2 runs (15 to 27 atoms): 145 to 251 s each on 8 vCPUs (AMD EPYC).", "single points in four functionals, with PBE0's charges and bond orders, in the DFT code, 2 runs (15 to 27 atoms): 72 to 218 s each on 8 vCPUs (AMD EPYC).", "PBE0 single points without and with spin–orbit coupling, in the DFT code (42 atoms): 49 s on 16 vCPUs (AMD EPYC).", "CCSD(T) in a triple-zeta basis, and MP2 in a quadruple-zeta one, in the DFT code, 2 runs (27 to 42 atoms): 80 to 116 s each on one H200.", "PBE0 single points without and with spin–orbit coupling, in the DFT code (15 atoms): 56 s on 4 vCPUs (AMD EPYC).", "CCSD(T) in a triple-zeta basis, and MP2 in a quadruple-zeta one, in the DFT code (15 atoms): 305 s on 16 vCPUs (AMD EPYC).", "PBE0 single points without and with spin–orbit coupling, in the DFT code (27 atoms): 136 s on 8 vCPUs (AMD EPYC).", "PBE0-D3(BJ) single points of the two unrelaxed fragments, in the DFT code (27 atoms): 18 s on 16 vCPUs (AMD EPYC)."]}